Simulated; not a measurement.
{"formula": "CrTa3(PO4)6", "space_group": "R3", "property": "surface energy and band edges", "of": {"face": "(1 0 -1 4)", "terminations": ["Ta2O4, with O at 0.29 Å beneath it as cut", "CrTaO4, with O at 0.32 Å beneath it as cut"]}, "method": {"name": "r²SCAN+U (U = 1 eV on Cr) on a slab, with HSE06 for the band edges that are marked so", "program": "dft"}, "notes": ["The cut breaks 5.6 Ta–O (1.94 to 1.95 Å) and 1.9 Cr–O (1.97 Å) bonds per nm², for the two new faces together.", "The slab's two sides differ, so its energy and stress are their means, and any pair of numbers is in the order of the terminations.", "With a U, the d or f electrons at a face may have several states, and no other was sought.", "The slab is bare and stoichiometric. A learned potential (PET-OMat) chose its cut and starting positions, from which r²SCAN+U relaxed it, with its middle held.", "The values leave out spin–orbit coupling.", "The remaining notes are on the crystal's structure and ground state.", "In our tests on oxides, the gap in r²SCAN with a U missed measured ones by 0.5 eV on average, and was about as often too wide as too narrow.", "r²SCAN+U can choose the wrong magnetic order, or give one to a crystal that really has none."], "caution": "Some of these results are doubtful; see the notes after them.", "structure": {"cell": {"a": 8.597, "c": 22.245}, "sites": [["Cr", "3a", 0, 0, 0.0007], ["Ta", "3a", 0, 0, 0.2158], ["Ta", "3a", 0, 0, 0.4986], ["Ta", "3a", 0, 0, 0.7132], ["P", "9b", 0.0041, 0.2795, 0.104], ["P", "9b", 0.0078, 0.7176, 0.6073], ["O", "9b", 0.0115, 0.8194, 0.2649], ["O", "9b", 0.0155, 0.8235, 0.5504], ["O", "9b", 0.0492, 0.2107, 0.7608], ["O", "9b", 0.0576, 0.2098, 0.0511], ["O", "9b", 0.1525, 0.4749, 0.1158], ["O", "9b", 0.1608, 0.4725, 0.8289], ["O", "9b", 0.1818, 0.7223, 0.6156], ["O", "9b", 0.1749, 0.7113, 0.3272]], "relaxed_in": "r²SCAN+U (U = 1 eV on Cr)", "starting_structure": "a guess, made by putting other elements into another crystal's structure, and relaxing or resizing it with learned potentials", "slab": {"atoms": 170, "thickness_A": 22.3, "surface_cell": {"a": 8.6, "b": 12.39, "gamma": 90.0}}}, "values": {"mean_surface_energy_J_per_m2": null, "ionisation_energy_eV": null, "electron_affinity_eV": null}, "ground_state": {"method": "r²SCAN+U", "program": "dft", "energy_above_hull_meV_per_atom": 0, "magnetic_order": "ferromagnetic", "kind_of_order_is_decided_in_this_method": false}, "notes_on_the_results": {"notes": ["The slab, or the cell that it's set against, may not have kept the crystal's state of spins and orbitals, since the slab has under a quarter of that cell's gap. So its figures are unreliable, and none is given as a value.", "The remaining notes are on the crystal's structure and ground state.", "The magnetic order is undecided, since the lowest states are too close to rank with confidence. The spins lie 8.6 Å or more apart and hardly couple, so they would be paramagnetic at all but the lowest temperatures."], "on_the_method": {"known_error": "None applies, since it gives no value."}}, "run_times": {"this_property": ["The learned potential PET-OMat, first guess at the structure, which DFT may not use (34 atoms): 13 s on 4 vCPUs (AMD EPYC).", "The learned potential PET-OMat, screening and relaxations of candidate slabs, 7 runs: from 7 s (at most 96 atoms) to 16 min (at most 200 atoms, 11 faces) on 16 vCPUs (AMD EPYC), summing to 40 min.", "r²SCAN+U single point, 28 runs (spin-polarised): from 26 s (34 atoms, 36 k-points) to 18 min (102 atoms, 49 k-points, cell with vacuum) on 16 vCPUs, summing to 2.3 h.", "r²SCAN+U single point, 4 runs (170 atoms, 35 k-points, spin-polarised, cell with vacuum): 15 to 29 min each on 32 vCPUs, summing to 80 min.", "r²SCAN+U relaxation in a fixed cell, 9 runs (spin-polarised, cell with vacuum): from 70 s (68 atoms, 4 k-points, 11 steps) to 16 min (170 atoms, 6 k-points, 10 steps) on 16 vCPUs, summing to 79 min.", "r²SCAN+U relaxation in a fixed cell (170 atoms, 15 k-points, spin-polarised, cell with vacuum, 5 steps): 11 min on 32 vCPUs (AMD EPYC).", "r²SCAN+U single point with band energies, 3 runs (spin-polarised, cell with vacuum): from 15 min to 21 min (both of those: 170 atoms, 12 k-points, bands at 17 k-points) on 16 vCPUs, summing to 57 min.", "r²SCAN+U single point with band energies (34 atoms, 16 k-points, bands at 1 k-point, spin-polarised): 50 s on 4 vCPUs (Intel Xeon).", "HSE06 single point with band energies (34 atoms, 16 k-points, bands at 2 k-points, spin-polarised): 93 s on 16 vCPUs (AMD EPYC).", "HSE06 single point, 4 runs (spin-polarised, cell with vacuum): from 9.0 min (102 atoms, 4 k-points) to 17 min (102 atoms, 6 k-points) on 16 vCPUs, summing to 47 min.", "Together these used 145 vCPU-hours.", "These runs were for 5 cuts of its faces together."]}}